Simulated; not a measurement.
{"property": "adsorption energy", "adsorbate": "HI", "adsorbate_name": "hydrogen iodide", "adsorbate_formula": "HI", "surface": "Ru(0001), with a quarter layer of O in hcp hollows (2×2)", "series": ["Adsorption of the hydrogen halides on Ru(0001), with a quarter layer of O in hcp hollows (2×2), changing the halogen", "Adsorption of HI on the metals, nitrides and oxides that meet in selective deposition, changing the surface", "Adsorption of HI on Ru(0001), changing how the surface is ended"], "definition": "The energy of the slab with one adsorbate, less those of the relaxed clean slab and the free adsorbate, so that a negative one means binding. It has no zero-point, thermal or spin–orbit term.", "method": "Plane-wave PAW DFT, with a dipole correction and Gaussian smearing of 0.2 eV, extrapolated to none. r²SCAN+rVV10 relaxed the slabs at a cutoff of 570 eV with a shifted 2×2 mesh, and their energies are single points with a shifted 3×3 mesh. rev-vdW-DF2, vdW-DF2 and RPBE each relaxed the lowest structure and its references again, with no search of its own (so a looser form may be lower in it) and with the slab scaled to its own lattice, at 510 eV (570 for vdW-DF2). The free adsorbate is in a box, at Γ with 0.01 eV of smearing. The DFT code's cutoffs are the middle of a smooth edge, and its single points have its search for lower electronic states. The slab's runs have no spin.", "slab": "The slab was cut from the bulk crystal, with 4 atomic layers. The lowest 2 are held at the bulk's places. Its cell has 64 Ru and 4 O, and one adsorbate on one side, which is 0.99 per nm².", "search": "The learned potential PET-MAD with D3 and another learned potential proposed poses from 208 starts and 24 further moves. DFT took a few steps in 13 trials, and went on to relax 6. The search was for the whole molecule, and didn't look for its reactions, whose products may lie much lower. Starts were put in contact, so a barrier may lie between the gas and a structure here.", "known_errors": "This sort of face wasn't checked against measurements. On others r²SCAN+rVV10 mostly bound small adsorbates too strongly, with mean errors of 23% for atoms, radicals and CO on bare metals, 31% for other molecules there and 41% on bare conducting compounds. Against the RPA on its own structures, on Cu, Ru, Mo and TiN, r²SCAN+rVV10 bound molecules more strongly by 0.42 eV on average (44%, in 38 cases), and atoms and radicals by 0.45 eV (12%, in 17). rev-vdW-DF2 did so by 21% and 13%. In 70 random cases, two searches that were at least as thorough as this one differed by over 0.05 eV in five (by up to 1.2 eV, or about 50%), and in a sixth only one of them found a minimum with the molecule whole. So a lower structure is missed in a few per cent or more. In 25 cases, 1.3 to 2 times the area moved the energy by 0.02 eV on average (1%), and 0.19 at most. On ten metallic faces two more held layers moved CO's and O's energies by 0.06 eV on average (2%), and by 0.13 at most.", "adsorption_energy_eV": {"r²SCAN+rVV10": -1.04, "rev-vdW-DF2": -0.92, "vdW-DF2": -0.57, "RPBE": -0.26}, "agreement": "The 4 functionals agree on the sign. They span 0.78 eV, or 75% of r²SCAN+rVV10's value.", "lower_product_from_another_start": {"about": "So in r²SCAN+rVV10 the whole adsorbate is at best metastable. The barrier to this wasn't calculated and may be high, and other products may lie lower.", "binding": "It is split into I (bonded to the surface's Ru) and H (bonded to the surface's Ru). Within the adsorbate 1 I–H bond opened.", "energy_from_the_same_zero_eV": {"r²SCAN+rVV10": -2.41, "rev-vdW-DF2": -2.18, "vdW-DF2": -1.46, "RPBE": -1.44}}, "log10_of_the_desorption_rate_per_s": {"about": "Only an estimate, which takes the binding energy for the barrier. Its prefactor of 1e15 per second is assumed, and could be off by two or three powers of ten. Each 0.1 eV of error in the energy is about another, and r²SCAN+rVV10 mostly binds too strongly, so the true rate is probably higher, and may lie outside the range. A reaction may come first.", "150 °C": {"r²SCAN+rVV10": 3, "range_over_the_functionals": [3, 12]}, "300 °C": {"r²SCAN+rVV10": 6, "range_over_the_functionals": [6, 13]}}, "in_r²SCAN+rVV10": {"geometry": {"about": "A bond here is a distance within 0.4 Å of the sum of two covalent radii, or 0.3 Å with H.", "binding": "Its I is bonded to 1 Ru of the surface.", "bonds_to_the_surface": {"adsorbate I to surface Ru": {"ang": [2.72], "bond_index_ICOBI": [0.34]}}, "height_of_its_lowest_I_over_the_outermost_O_ang": 1.53, "its_most_changed_bonds_free_and_adsorbed_ang": {"I–H": [[1.612, 1.641]]}, "largest_move_in_the_slab_but_for_H_ang": {"Ru": 0.04}, "shortest_distance_to_its_periodic_images_ang": 9.43}, "parts_of_the_energy_eV": {"straining_the_slab": 0.03, "straining_the_adsorbate": 0.01, "joining_the_two_in_those_shapes": -1.08}, "rVV10's_term_within_the_whole_eV": -0.32, "bader_charges_e": {"net_on_the_adsorbate's_atoms": 0.18, "at_its_closest_bonds_before_and_after": {"adsorbate I": [0.06, 0.19], "surface Ru": [-0.01, -0.02]}}, "dipole_of_the_free_adsorbate_debye": 0.48, "work_function_clean_and_covered_eV": [5.29, 4.67], "d_band_centre_of_the_clean_site_from_the_fermi_level_eV": {"Ru": -1.64}, "vibrations": {"about": "Harmonic and unscaled. The slab is fixed but for atoms bonded to the adsorbate (unless 6.5 or more times as heavy as their partner), so some modes are partly the slab's. The zero-point change is with all of it fixed. The adsorbed list has only modes with over 12% of their kinetic energy on the adsorbate, so it may lack the I–Ru stretching against the surface, in which mostly the slab's lighter atom moves. Modes against the surface are rough, and those under 100 cm⁻¹ aren't listed.", "free_per_cm": [2319], "adsorbed_per_cm": [2110, 448, 240], "change_of_zero_point_energy_on_adsorption_eV": 0.04}, "other_relaxed_structures": [{"binding": "Its I is near enough to the surface's Ru for a long or partial bond.", "closest_bonds": ["adsorbate I to surface Ru (which had 1 O among its neighbours), 3.55 Å"], "energy_from_the_same_zero_eV": -0.37}], "structure": {"about": "In Å, from the slab's nearest atom, with z along the outward normal.", "cell_ang": [[10.788, 0.0, 0.0], [-5.394, 9.343, 0.0], [0.0, 0.0, 24.0]], "adsorbate": ["I -2.72 1.57 1.52", "H -1.32 0.76 1.79"], "nearest_atoms_of_the_slab": ["O 0.00 0.00 0.00", "Ru -2.69 1.56 -1.20", "Ru -1.42 -0.83 -1.16", "Ru 0.01 1.64 -1.16", "O -5.40 -0.01 -0.02", "O -2.69 4.68 -0.03", "Ru -5.41 1.65 -1.15", "Ru -4.13 3.86 -1.15", "Ru -3.97 -0.84 -1.15", "Ru -1.26 3.86 -1.15"]}}, "as_the_other_functionals_relaxed_it": {"rev-vdW-DF2": {"lattice_longer_by_percent": 0.5, "bond_from_its_I_to_Ru_ang": 2.73}, "vdW-DF2": {"lattice_longer_by_percent": 3.6, "bond_from_its_I_to_Ru_ang": 2.96}, "RPBE": {"lattice_longer_by_percent": 1.4, "bond_from_its_I_to_Ru_ang": 2.81}}, "orbital_levels_from_the_vacuum_eV": {"about": "An empty level within 1.2 eV of the vacuum is left out.", "r²SCAN+rVV10": {"free_adsorbate": {"highest_filled": -7.08, "lowest_empty": -1.46}}}, "runs_below": "They are those on the slab with its adsorbate, and any that ran out of memory. The references' had like inputs, and are left out with their warnings. The first steps were stopped after six on purpose, which the DFT code can call a failure.", "run_times": ["relaxations with a learned potential, and not DFT (70 atoms): 17 s on one shared H100.", "search for poses with the learned potential PET-MAD-S 1.6.0 and D3 (70 atoms): 554 s on 16 vCPUs (AMD EPYC).", "r²SCAN+rVV10 first steps from several poses in the DFT code, 4 runs (70 atoms): 336 to 1,090 s each on 8 vCPUs (AMD EPYC, Intel Xeon).", "r²SCAN+rVV10 relaxation, 2 runs (70 atoms): 136 to 345 s each on 8 vCPUs (AMD EPYC, Intel Xeon).", "r²SCAN+rVV10 forces at displaced structures, for vibrations, in the DFT code (70 atoms): 1,487 s on 8 vCPUs (Intel Xeon).", "r²SCAN+rVV10 single point, 3 runs (70 atoms): 327 to 919 s each on 8 vCPUs (AMD EPYC, Intel Xeon).", "rev-vdW-DF2 relaxation, 2 runs (70 atoms): 108 to 291 s each on 8 vCPUs (AMD EPYC, Intel Xeon).", "rev-vdW-DF2 single point, 2 runs (70 atoms): 89 to 95 s each on 8 vCPUs (AMD EPYC).", "vdW-DF2 relaxation, 2 runs (70 atoms): 133 to 144 s each on 8 vCPUs (AMD EPYC).", "vdW-DF2 single point, 2 runs (70 atoms): 118 to 156 s each on 8 vCPUs (AMD EPYC, Intel Xeon).", "RPBE relaxation, 2 runs (70 atoms): 110 to 142 s each on 8 vCPUs (AMD EPYC, Intel Xeon).", "RPBE single point, 2 runs (70 atoms): 57 to 107 s each on 8 vCPUs (AMD EPYC, Intel Xeon)."]}